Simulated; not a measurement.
{"material": "amorphous Si₃N₄", "defect": "interstitial Br", "method": "These results are calculated by density functional theory, in the hybrid HSE06 unless a key names another functional. The film is modelled by 6 periodic cells, with no surface, which were chosen from 32 for a low energy, a wide gap and few dangling bonds. First learned NEP potentials quenched them from the melt at about 20 K/ps and a chosen density, with springs against gas molecules, and the learned PET-MAD-S 1.6 annealed those. r²SCAN then aged each by keeping whichever of over 100 local disturbances lowered it, and r²SCAN+rVV10 relaxed it to zero stress. Plain r²SCAN then relaxed its atoms once more. Each site is a random hollow of a cell. The film only relaxes about the defect, and isn't melted or annealed with it, so an impurity that was there during growth may be bonded otherwise. The search can move the defect by a bond or more, and to another place at each charge. Our plane-wave PAW DFT code relaxed each charge at fixed volume and spin, first in r²SCAN (500 eV) from distorted starts and from the neighbouring charges' structures, and then in HSE06 (450 eV) from the best of those, at Γ. Spin–orbit coupling and zero-point motion are left out. Charged cells have Kumagai and Oba's correction, and vertical levels that of Gake et al., both in our own code, with the film's dielectric constants from perturbation theory in r²SCAN, at Γ in one to three of its cells.", "known_error": "In our tests, mostly on vacancies, H and main-group guests in oxides and nitrides, a site's thermodynamic level in HSE06 moved by 0.05 eV in VASP at the same structures (root mean square), by 0.2 in a cell four times as large, and by 0.2 with 60% more starts, which moved a mean of six sites by 0.1. Most hardly moved, and a few by 1 eV or more. Those starts moved HSE06's vertical levels by 0.4 eV, and formation energies in both HSE06 and r²SCAN by 0.2, apart from two sites in Si₃N₄. Where we compared them, HSE06's gaps of such cells lay from about 1.5 eV under measured ones (SiO₂ and AlN) to about 1 over (Nb₂O₅), so whether a level near an edge is in a real film's gap isn't settled.", "check_against_measurements": "We found no measured level of an identified defect in an amorphous nitride. In HSE06, eleven vertical levels in amorphous oxides were 0.9 eV from measured absorption, photoemission and detrapping energies (root mean square), which misses our bar of 0.6, though an absorption also has the attraction that these leave out. The error in a change was 1.2 eV, against 2.1 for predicting none. HSE06's thermodynamic levels in two silicate glasses failed against redox potentials in melts: under 80% of pairs were in order, and changes were worse than predicting none. A melt compensates each charge and these cells don't, and the errors follow the defect's charge, by about 1 eV for each unit.", "definitions": "A level is the Fermi level at which two relaxed charges are equal in energy, whatever barrier lies between them. A vertical level keeps the atoms of its first charge, and has no attraction between electron and hole. Each method's edges are its own highest filled and lowest empty levels of the same cell with nothing added. They can be tail states, and they and the film's own traps can lie on the miscoordinated atoms that a fast quench leaves. U is the level at which a charge gains an electron less that at which it loses one. It is given only at sites where every carrier is on or beside the defect, so its mean needn't be the difference of the mean levels. A carrier counts as spread if under about half of it lies in a sphere of 15 atoms' volume. So small a cell can't hold a shallow, hydrogen-like state. A state with no unpaired electron is spin-restricted. Each method has its own state of each charge, which is the lowest that it found, except that one with a spread carrier has to be 0.7 eV lower to count, and one with a carrier trapped elsewhere 0.5 eV. Charges that weren't tried can be lower, as the film itself can trap further carriers. A bond is any contact within 0.45 Å of the covalent radii's sum that no third atom bridges at over 80°. Formation energies have the Fermi level at the method's own valence edge, and exchange atoms with solid Br₂. They leave out what the glass itself gained, where undoing the defect shows a gain. An atom's spin or share is that in its Voronoi cell.", "charges_tried": ["+1", "0", "−1"], "site": "6 of 6", "place_angstrom": [9.4, 6.02, 8.78], "the_host_cells_atoms_by_number_of_bonds_in_r2scan": {"N": {"2": 1, "3": 60, "4": 3}, "Si": {"4": 46, "5": 2}}, "structure_before_relaxing_made_from_the_r2scan_host": {"lattice_angstrom": [[10.866, -0.088, 0.295], [-0.088, 10.494, 0.04], [0.295, 0.04, 10.724]], "positions_angstrom": {"N1": [0.56, 8.47, 8.02], "N2": [6.77, 1.31, 4.65], "N3": [5.46, 4.02, 6.15], "N4": [11.08, 0.32, 6.67], "N5": [6.6, 5.44, 7.87], "N6": [0.58, 2.93, 6.94], "N7": [1.44, 10.17, 0.39], "N8": [7.88, 6.0, 10.3], "N9": [8.5, 2.17, 2.71], "N10": [9.16, 0.1, 4.57], "N11": [7.4, 5.54, 5.11], "N12": [8.8, 4.0, 6.97], "N13": [10.14, 1.67, 0.5], "N14": [2.56, 9.46, 6.2], "N15": [0.53, 8.18, 5.36], "N16": [10.78, 8.97, 2.85], "N17": [2.85, 3.93, 5.92], "N18": [7.27, 5.29, 2.46], "N19": [3.77, 9.6, 8.88], "N20": [6.74, 8.08, 8.52], "N21": [9.9, 2.83, 4.82], "N22": [2.49, 5.02, 10.79], "N23": [3.82, 8.86, 0.98], "N24": [2.73, 0.16, 2.77], "N25": [8.17, 10.1, 2.03], "N26": [4.64, 6.51, 2.17], "N27": [5.17, 9.72, 3.69], "N28": [9.37, 2.07, 8.68], "N29": [5.74, 4.02, 1.01], "N30": [5.74, 1.39, 2.04], "N31": [5.2, 10.49, 7.02], "N32": [3.22, 2.82, 1.86], "N33": [2.08, 2.42, 10.16], "N34": [2.97, 1.57, 7.5], "N35": [4.16, 4.04, 8.75], "N36": [0.48, 3.46, 2.01], "N37": [10.99, 0.88, 2.86], "N38": [0.36, 0.39, 8.91], "N39": [8.87, 3.8, 0.54], "N40": [10.94, 6.4, 10.22], "N41": [3.0, 8.14, 3.52], "N42": [2.31, 6.0, 8.01], "N43": [2.71, 6.46, 5.18], "N44": [4.73, 4.79, 3.91], "N45": [5.19, 7.09, 4.96], "N46": [8.89, 6.88, 6.83], "N47": [2.33, 7.55, 10.11], "N48": [9.02, 7.32, 1.6], "N49": [9.65, 6.61, 4.09], "N50": [7.03, 9.1, 5.88], "N51": [7.68, 1.71, 10.8], "N52": [6.64, 2.66, 8.36], "N53": [9.05, 9.47, 7.54], "N54": [0.88, 6.53, 1.98], "N55": [0.31, 5.39, 5.89], "N56": [9.08, 8.6, 9.98], "N57": [6.46, 8.27, 0.68], "N58": [6.57, 10.36, 9.38], "N59": [4.82, 1.87, 10.21], "N60": [4.96, 6.52, 9.99], "N61": [7.26, 7.85, 3.43], "N62": [4.25, 1.96, 4.33], "N63": [1.7, 2.18, 4.42], "N64": [8.2, 1.24, 6.52], "Si65": [0.89, 9.34, 6.56], "Si66": [2.95, 9.13, 10.43], "Si67": [10.32, 6.74, 5.67], "Si68": [1.88, 3.47, 0.88], "Si69": [6.73, 0.32, 6.06], "Si70": [2.07, 5.41, 6.33], "Si71": [3.76, 9.37, 2.68], "Si72": [5.75, 5.49, 5.22], "Si73": [10.85, 1.45, 8.01], "Si74": [4.27, 3.53, 5.05], "Si75": [6.41, 1.53, 9.67], "Si76": [9.79, 2.87, 1.7], "Si77": [5.62, 3.99, 7.84], "Si78": [1.17, 6.35, 0.41], "Si79": [3.48, 2.45, 9.13], "Si80": [1.11, 10.22, 2.11], "Si81": [9.62, 10.22, 3.07], "Si82": [3.46, 5.54, 9.41], "Si83": [9.39, 6.96, 10.65], "Si84": [1.24, 7.14, 8.8], "Si85": [5.44, 9.52, 8.44], "Si86": [6.53, 6.42, 9.26], "Si87": [8.01, 6.3, 3.68], "Si88": [8.48, 1.75, 4.43], "Si89": [5.54, 5.07, 2.37], "Si90": [2.92, 1.78, 3.28], "Si91": [7.44, 4.7, 0.83], "Si92": [7.69, 8.43, 1.91], "Si93": [6.12, 8.46, 4.52], "Si94": [4.84, 7.47, 0.77], "Si95": [11.19, 2.34, 3.77], "Si96": [7.95, 5.44, 6.74], "Si97": [9.18, 2.37, 10.31], "Si98": [10.43, 7.3, 2.68], "Si99": [4.79, 2.54, 1.08], "Si100": [10.35, 3.78, 6.24], "Si101": [3.87, 6.66, 3.83], "Si102": [8.17, 2.56, 7.61], "Si103": [7.41, 8.99, 9.97], "Si104": [7.93, 8.29, 7.11], "Si105": [7.45, 1.14, 1.7], "Si106": [10.16, 9.35, 8.9], "Si107": [2.25, 8.09, 5.03], "Si108": [3.48, 10.44, 7.3], "Si109": [5.49, 0.96, 3.66], "Si110": [2.04, 2.47, 6.17], "Si111": [0.99, 1.05, 10.33], "Si112": [9.46, 0.06, 6.2], "Br113": [9.4, 6.02, 8.78]}}, "gap_in_hse06_ev": 3.91, "gap_in_r2scan_ev": 3.02, "levels": [{"charges": "+1/0", "above_valence_edge_in_hse06_ev": 1.58, "below_conduction_edge_in_hse06_ev": 2.33, "above_valence_edge_in_r2scan_ev": 0.89}, {"charges": "0/−1", "above_valence_edge_in_hse06_ev": 1.56, "below_conduction_edge_in_hse06_ev": 2.35, "above_valence_edge_in_r2scan_ev": 1.03}, {"charges": "+1/−1", "above_valence_edge_in_hse06_ev": 1.57, "below_conduction_edge_in_hse06_ev": 2.34, "above_valence_edge_in_r2scan_ev": 0.96}], "vertical_levels": [{"from_charge": "+1", "to_charge": "0", "above_valence_edge_in_hse06_ev": 3.6, "below_conduction_edge_in_hse06_ev": 0.31}, {"from_charge": "0", "to_charge": "+1", "above_valence_edge_in_hse06_ev": -0.06, "below_conduction_edge_in_hse06_ev": 3.97, "notes_on_hse06": ["Here it lies within the valence band."]}, {"from_charge": "0", "to_charge": "−1", "above_valence_edge_in_hse06_ev": 2.91, "below_conduction_edge_in_hse06_ev": 1.0}, {"from_charge": "−1", "to_charge": "0", "above_valence_edge_in_hse06_ev": 0.62, "below_conduction_edge_in_hse06_ev": 3.3}], "u_by_charge_in_hse06_ev": {"0": -0.02}, "states_in_hse06": [{"charge": "+1", "unpaired_electrons": 0, "carriers": "on or beside the defect", "lowest_of_the_charges_tried_at_fermi_levels": "below 1.57 eV", "formation_energy_in_r2scan_ev": 1.63, "correction_included_in_hse06_ev": 0.44, "bonds_of_the_added_Br": "N at 1.89 Å", "new_bonds_between_anions": ["N40–Br113 at 1.89 Å"], "unpaired_electrons_tried_in_either_method": [0, 2], "starts": {"HSE06": 1, "r²SCAN": 16}, "largest_force_ev_per_angstrom": 0.012, "relaxed_positions_of_atoms_that_moved_over_0.15_angstrom": {"N47": [2.25, 7.67, 10.19], "Si78": [1.31, 6.37, 0.49], "Si84": [1.38, 7.23, 8.79], "Br113": [10.76, 4.71, 9.19]}}, {"charge": "0", "unpaired_electrons": 1, "carriers": "on or beside the defect", "formation_energy_in_r2scan_ev": 2.51, "bonds_of_the_added_Br": "none", "atoms_with_most_spin": [{"atom": "Br113", "spin": 0.54}, {"atom": "N40", "spin": 0.28, "from_the_added_atom_angstrom": 2.4, "bonds": "Si at 1.74, Si at 1.78, Si at 1.85 Å"}], "unpaired_electrons_tried_in_either_method": [1], "starts": {"HSE06": 1, "r²SCAN": 16}, "largest_force_ev_per_angstrom": 0.014, "relaxed_positions_of_atoms_that_moved_over_0.15_angstrom": {"N40": [10.99, 6.52, 10.31], "Br113": [10.83, 4.41, 9.18]}}, {"charge": "−1", "unpaired_electrons": 0, "lowest_of_the_charges_tried_at_fermi_levels": "above 1.57 eV", "formation_energy_in_r2scan_ev": 3.54, "correction_included_in_hse06_ev": -0.02, "bonds_of_the_added_Br": "Si at 2.34 Å", "unpaired_electrons_tried_in_either_method": [0], "starts": {"HSE06": 1, "r²SCAN": 11}, "largest_force_ev_per_angstrom": 0.009, "relaxed_positions_of_atoms_that_moved_over_0.15_angstrom": {"N6": [0.55, 2.79, 6.79], "N28": [9.25, 1.81, 8.61], "N39": [8.8, 3.81, 0.76], "N40": [11.01, 6.68, 10.38], "N51": [7.73, 1.84, 10.74], "Si97": [9.3, 2.56, 10.19], "Br113": [10.66, 4.23, 9.27]}}]}